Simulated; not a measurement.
{"material": "amorphous Hf₈₀Ba₂₀ oxide", "nominal_atomic_percent": {"Ba": 7.14, "Hf": 28.57, "O": 64.29}, "how_its_cells_were_made": "The learned potential PET-MAD-S 1.6 cooled 6 melts of about 98 atoms (starting temperature 4200 to 4500 K) at 93 to 99 K/ps, with its pressure corrected to DFT's, to 45% of their starting temperature, and then to 300 K in a few ps. VASP, in r²SCAN+rVV10 without spin, then relaxed each glass's atoms and volume at 0 K. Springs kept the hot anions from pairing. So fast a quench leaves more disorder than a real glass has, and the composition may really crystallise or unmix.", "cell": "Number 3 of 6. One cell's values scatter about the glass's.", "atoms_in_the_cell": {"Ba": 7, "Hf": 28, "O": 63}, "structure": {"method": "A learned potential's quench, last relaxed in r²SCAN+rVV10 by our DFT code.", "cubic_cell_side_angstrom": 11.193, "positions_angstrom": {"Ba": [[8.19, 0.49, 2.22], [1.42, 6.0, 9.55], [3.37, 6.22, 2.15], [9.39, 4.76, 6.75], [5.0, 5.73, 9.54], [5.35, 2.14, 6.9], [11.18, 9.3, 8.33]], "Hf": [[5.35, 10.24, 5.0], [9.07, 6.56, 10.48], [9.72, 4.92, 2.57], [9.76, 1.2, 7.82], [3.37, 0.06, 2.66], [7.5, 2.39, 9.45], [0.88, 2.77, 3.45], [8.41, 9.97, 5.6], [7.35, 6.93, 3.93], [3.11, 9.11, 10.84], [1.92, 5.35, 6.18], [6.9, 4.02, 1.37], [5.22, 0.67, 11.11], [2.48, 8.64, 4.49], [0.12, 10.93, 4.5], [7.26, 7.68, 7.3], [4.95, 5.9, 5.65], [4.83, 2.88, 3.35], [6.6, 8.18, 0.63], [2.34, 0.96, 9.42], [10.56, 3.24, 11.02], [1.29, 2.4, 6.76], [0.32, 0.35, 0.97], [10.64, 7.73, 4.88], [0.02, 8.06, 1.24], [4.43, 9.2, 7.91], [2.89, 3.02, 0.77], [7.59, 10.12, 9.53]], "O": [[6.72, 2.22, 0.2], [4.47, 0.91, 4.21], [9.99, 1.38, 0.44], [3.64, 5.28, 7.15], [3.82, 2.0, 10.42], [5.21, 7.38, 7.16], [4.64, 7.86, 0.24], [2.98, 1.82, 7.73], [3.57, 9.25, 6.03], [4.12, 9.46, 3.49], [9.37, 10.96, 9.3], [9.07, 7.99, 6.14], [1.68, 10.25, 3.3], [3.01, 6.67, 4.9], [1.25, 2.26, 10.71], [1.31, 1.28, 5.0], [4.93, 4.17, 1.59], [9.49, 2.67, 9.33], [0.66, 0.84, 8.2], [6.44, 3.82, 8.81], [10.77, 7.75, 10.4], [6.12, 8.69, 9.0], [1.9, 7.89, 0.64], [1.47, 10.6, 10.66], [9.44, 6.39, 4.04], [1.88, 1.33, 1.91], [7.04, 6.06, 5.9], [10.56, 9.88, 1.4], [0.33, 6.59, 6.3], [3.91, 10.49, 0.91], [0.8, 7.62, 3.25], [1.14, 4.23, 7.65], [2.84, 4.78, 11.15], [2.88, 8.29, 8.98], [5.38, 10.7, 6.91], [9.74, 9.55, 4.11], [8.92, 3.84, 0.96], [7.13, 6.13, 0.17], [7.96, 9.63, 7.57], [10.47, 3.81, 4.02], [6.41, 0.63, 9.41], [4.47, 1.58, 1.69], [6.58, 10.29, 0.31], [10.34, 5.04, 10.09], [0.85, 9.22, 5.56], [4.96, 3.96, 5.02], [7.87, 1.71, 7.54], [1.74, 3.73, 5.14], [2.82, 3.48, 2.82], [8.29, 6.56, 8.59], [5.42, 6.51, 3.79], [10.79, 1.01, 3.01], [7.69, 5.21, 2.82], [7.13, 11.15, 4.62], [0.32, 3.82, 1.63], [6.73, 8.66, 5.24], [10.03, 11.07, 6.21], [10.51, 2.54, 6.6], [3.89, 10.67, 9.48], [8.24, 8.5, 10.66], [9.93, 6.54, 1.33], [7.25, 8.27, 2.44], [6.75, 2.72, 2.9]]}}, "density": {"method": "The volume that VASP's r²SCAN+rVV10 gave after the learned potential's quench.", "known_error": "It was 4% from the measured density (root mean square) in 45 oxide glasses and dense films.", "g_per_cm3": 8.25}, "thermal_conductivity": {"method": "Calculated by the harmonic theory of Allen and Feldman, in r²SCAN+rVV10 without spin, by our plane-wave PAW DFT code. That relaxed the cell's atoms again at its volume, to 0.003 eV/Å, and found its force constants by perturbation theory, at 500 eV and Γ. They were interpolated to 4×4×4 wavevectors, with the long-ranged forces of the Born charges. A mode's diffusivity sums its couplings to the others by the heat flux, and we gave that sum's delta function a Gaussian's standard deviation of 1 meV, which is four spacings of the lower half of the modes. The modes have Bose–Einstein statistics, and the structure is frozen at every temperature. Anharmonicity, the long free paths of sound waves, any electrons' heat and a film's interfaces are left out.", "known_error": "It usually reads low, and it failed its check on films. For about 55 bulk oxide glasses at room temperature, it gave a median 0.8 of the measured value, and 0.65 to 1.1 for eight in ten. About a quarter of those were measured as diffusivities, which we multiplied by our own heat capacities. For 19 oxide and nitride films the median was 0.8 too, but that range was 0.5 to 1.6, and it predicted the changes between one laboratory's films no better than assuming none. In–Zn and In–Ga–Zn oxides read 0.45 to 0.75, and no oxide of Hf or Zr could be checked. Other temperatures are nearly unchecked, and the cold values can be much lower still, as Si₃N₄'s was at 100 K.", "at_300_k_w_per_m_k": 0.66, "along_x_y_and_z_at_300_k_w_per_m_k": [0.711, 0.646, 0.623], "by_temperature_w_per_m_k": {"100 K": 0.344, "150 K": 0.46, "200 K": 0.548, "250 K": 0.613, "300 K": 0.66, "400 K": 0.719, "500 K": 0.751, "600 K": 0.77}}, "dielectric_response": {"method": "Perturbation theory in r²SCAN+rVV10 by our DFT code, on a shifted 2×2×2 mesh, with the ions' part from the harmonic modes at Γ. One soft mode can dominate that part in a cell.", "known_error": "These weren't themselves checked against measurements. In 356 oxide cells both constants were a median 2% above those of a method in VASP, whose static constant erred by about 25% against measured oxides. That one was 1.6 to 1.8 times too high for five of nine films with much La or Zr, and only 0.4 to 0.6 of the four highest measured constants, those of Nb₂O₅, SrTa₂O₆, LaLuO₃ and a bismuth borate.", "electronic_dielectric_constant": 3.96, "static_dielectric_constant": 18.5, "mean_born_charges_e": {"Ba": 2.84, "Hf": 4.77, "O": -2.43}}, "run_times": ["r²SCAN+rVV10 relaxation, perturbation theory with a field and Allen–Feldman sums in our DFT code (98 atoms): 894 s on 16 vCPUs (AMD EPYC)."]}